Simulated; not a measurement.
{"formula": "CsHgPuTe3", "space_group": "P2_1/m", "property": "band gap", "method": {"name": "HSE06, without phonons or spin–orbit coupling", "program": "dft", "known_error": "In our tests HSE06 gave no result for about one crystal in 500."}, "notes": ["The remaining notes are on the crystal's structure and ground state.", "A partly filled 5f shell has several states in r²SCAN, and a calculation can end in one that is up to 0.1 eV per atom above the lowest, with another gap and another ranking of the magnetic orders.", "Spin–orbit coupling, which is left out, splits the 5f bands of plutonium, and may change the band gap markedly.", "r²SCAN+rVV10 can choose the wrong magnetic order, or give one to a crystal that really has none."], "caution": "The crystal's structure or ground state is in some doubt; see the notes after the results.", "structure": {"cell": {"a": 9.743, "b": 4.605, "c": 11.02, "beta": 108.98}, "sites": [["Cs", "2e", 0.2302, 0.25, 0.267], ["Hg", "2e", 0.0877, 0.25, 0.6253], ["Pu", "2e", 0.6814, 0.25, 0.1357], ["Te", "2e", 0.1003, 0.25, 0.8807], ["Te", "2e", 0.5263, 0.25, 0.8413], ["Te", "2e", 0.7798, 0.25, 0.4498]], "relaxed_in": "r²SCAN+rVV10", "starting_structure": "a calculated one from the Alexandria database"}, "values": {"band_gap_eV": null}, "ground_state": {"method": "r²SCAN+rVV10", "program": "dft", "energy_above_hull_meV_per_atom": 1, "band_gap_eV": 0.39, "magnetic_order": "ferrimagnetic"}, "notes_on_the_results": {"notes": ["HSE06 gave no result. The electrons did not reach self-consistency.", "The remaining notes are on the crystal's structure and ground state.", "The ground state's moments on plutonium are the spins alone, without the orbital moments that spin–orbit coupling brings. The real moments on plutonium, and their order, may be quite different, or they may vanish.", "Its opposed Pu moments are equal, as in an antiferromagnet, and it counts as ferrimagnetic only because the cell that was calculated lacks the symmetry that relates their sites in the structure that is given.", "In its magnetic order, a distortion shifts atoms by up to 0.07 Å, which is averaged out in the structure that is given.", "In r²SCAN+rVV10, a gap as narrow as this crystal's is often half the real one, or less."]}, "run_times": {"this_property": ["HSE06 single point with band energies, with its SCF unconverged, 2 runs (48 atoms, 6 k-points, bands at 3 k-points, spin-polarised): 19 to 38 min each on 32 vCPUs (Intel Xeon).", "PBEsol+U single point, 3 runs (48 atoms, 4 k-points, spin-polarised): 2.2 to 5.5 min each on 16 vCPUs (Intel Xeon), summing to 11 min.", "PBEsol+U search for the lowest filling of the orbitals (48 atoms, 4 k-points, spin-polarised, light settings): 54 min on 16 vCPUs (Intel Xeon).", "HSE06 single point with band energies, out of memory (48 atoms, 6 k-points, bands at 3 k-points, spin-polarised): 2.6 min on 32 vCPUs (Intel Xeon).", "Together these used 49 vCPU-hours."]}}